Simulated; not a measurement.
{"formula": "ZrFe5Ga7", "space_group": "Imm2", "property": "plasma frequency and Fermi velocity", "method": {"name": "r²SCAN", "program": "The DFT code and BoltzTraP2 26.3.1", "known_error": "In our tests on 28 metals, its plasma frequencies missed the measured ones by 13% in the median and were mostly too high, most of all in the magnets Fe and FeSn, at 1.7 and 2.6 times the measured."}, "notes": ["BoltzTraP2 interpolated the bands from 1245 irreducible k-points. The sums over the Fermi surface are at 300 K, without spin–orbit coupling. The plasma frequency is Drude's, unscreened. All electrons are taken to have one mean free path λ, which isn't calculated. Correlations that make electrons heavier are left out.", "These are the figures of the magnetic order that is given, and can change much with that order.", "The remaining notes are on the crystal's structure and ground state.", "r²SCAN puts the magnetic metals Cr, Fe and Co too low in energy beside many of their compounds, so one that has been made can seem unstable, most of all where that element is among its competing phases.", "r²SCAN can give a metal moments that are too large, or that the real one lacks, and can choose the wrong order."], "values": {"plasma_frequency_eV": 3.27, "rms_fermi_velocity_1e5_m_per_s": 3.63, "resistivity_times_mean_free_path_1e-16_ohm_m2": 19.7, "lowest_plasma_frequency_eV": 3.08, "highest_plasma_frequency_eV": 3.48, "resistivity_times_mean_free_path_along_best_axis_1e-16_ohm_m2": 17.8, "resistivity_times_mean_free_path_along_worst_axis_1e-16_ohm_m2": 21.5, "spin_polarisation_of_current_percent": 50}, "structure": {"cell": {"a": 5.033, "b": 8.554, "c": 8.55}, "sites": [["Zr", "2a", 0, 0, 0], ["Fe", "2b", 0, 0.5, 0.2647], ["Fe", "8e", 0.2474, 0.2508, 0.7541], ["Ga", "2a", 0, 0, 0.3398], ["Ga", "2a", 0, 0, 0.672], ["Ga", "2b", 0, 0.5, 0.734], ["Ga", "4d", 0, 0.303, 0.4979], ["Ga", "4d", 0, 0.3369, 0.0106]], "relaxed_in": "r²SCAN", "starting_structure": "a calculated one from the Alexandria database"}, "ground_state": {"method": "r²SCAN", "program": "dft", "energy_above_hull_meV_per_atom": 20, "magnetic_order": "ferromagnetic"}, "notes_on_the_results": {"notes": ["The plasma frequency is 3.48 eV along c, 3.23 along b and 3.08 along a, with a root mean square of 3.27.", "The resistivity times λ is 17.8 × 10⁻¹⁶ Ω m² along c, 19.9 along b and 21.5 along a, with a harmonic mean of 19.7.", "The mean plasma frequency is 2.83 eV for the majority spin and 1.64 eV for the minority spin, which add in squares. In these sums the two spins have 0.17 and 0.27 states per eV and atom, with root-mean-square velocities of 5.10 and 2.31 × 10⁵ m/s. With one relaxation time, the current's spin polarisation is 50%, in favour of the majority spin."]}, "run_times": {"this_property": ["r²SCAN single point with band energies, 9 runs (13 atoms, 576 k-points, spin-polarised): from 42 s (bands at 72 k-points) to 2.1 min (bands at 463 k-points) on 16 vCPUs, summing to 13 min.", "BoltzTraP2, band interpolation and Boltzmann transport, 4 runs (13 atoms): from 7 s (12 bands, 72 irreducible k-points) to 14 s (13 bands, 1,245 irreducible k-points) on 4 vCPUs (Intel Xeon), summing to 38 s.", "Together these used 3.6 vCPU-hours."]}}